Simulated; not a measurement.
{"material": "amorphous Si₀.₆Sc₀.₄O₁.₈ on Ge", "family": "amorphous insulators on silicon, germanium and other cubic channels", "design": {"channel": "Ge", "host": "Si", "guest": "Sc", "share": 0.4, "nitrogen": 0}, "what": "one periodic stack of amorphous Si₀.₆Sc₀.₄O₁.₈ and Ge(001), with two interfaces", "formula": "Sc20Ge88O106Si30", "method": "A stack is periodic, with two abrupt interfaces on Ge(001), and has no native oxide, interlayer, hydrogen or fixed charge. The insulator has just enough extra anions to take the electrons of the faces' cut bonds. The insulator was melted and quenched between the faces by the learned potential PET-MAD, with every mass set to 25 u, under restraints that keep the channel whole, its back bonds free of anions, the anions apart and the film unpolarised. Then r²SCAN relaxed it for up to about eight steps at one k-point, with the channel's inner planes held, and lined up the two sides by the potentials at their atoms. The insulator's edges are medians over 6 cells of the glass alone, which PET-MAD quenched and r²SCAN relaxed. They are from PBE0 with 1/ε∞ of exact exchange, in one snapshot of PET-MAD's zero-point and 300 K vibrations. The channel's edges are HSE06's at r²SCAN's lattice, with the valence edge raised as spin–orbit coupling raises r²SCAN's. The code is our DFT code, but for the channel's lattice and spin–orbit shift and the glass's ε∞, which are VASP's.", "check_against_measurements": {"summary": "This method failed its check, against internal photoemission from one group on 12 channels and photoemission from seven groups on silicon. Between channels, a change in the insulator's conduction edge over the channel's valence edge was 0.68 eV off (root mean square), where 0.5 was allowed and predicting no change gives 0.70. A change of insulator was 0.69 eV off for electrons, against 0.64, and 0.87 for holes, against 0.92. Without silica, both were about twice as far off as predicting no change. Against internal photoemission, the conduction edges of insulators other than silica lay 0.5 eV too low on silicon, on average, and 0.5 eV too high on germanium. Barriers for holes were 0.7 eV too high on average, and Al₂O₃'s and HfO₂'s on silicon 0.9 to 2.3 eV too high. Nine of the alloy channels weren't compared, SiGe among them. The channel's gap, which the barrier for electrons subtracts, is unchecked, as are the density, the permittivity and the bonds.", "properties": {}}, "caveats": ["The potential feels no long-range field, and it sets where the ions near the interface end up, and so the interface's dipole. Melting eight pairs again in r²SCAN moved their mean barriers by up to 0.7 eV, and the standard errors leave that out.", "A stack has a gap if r²SCAN gives it over 0.3 eV at its one k-point. The others are averaged in, and the mean is unsound if they are the majority.", "By our own rule, a cell is partly crystallised if its cations' strongest Bragg peak is over half a perfect crystal's. Glassy ones have 0.15 to 0.4 of it, and some lie between.", "The hybrid's gaps of these glasses can miss those of real films by about 2 eV either way. Silica's is 9.9 eV against a measured 8.9 (Afanas'ev and Stesmans, 2000)."], "this_stack": {"electron_barrier_ev": 2.967, "hole_barrier_ev": 4.269, "r2scan_gap_at_one_k_point_ev": 0.954}, "mean_of_all_stacks": {"electron_barrier_ev": 3.606, "hole_barrier_ev": 3.629, "percent_with_a_gap": 90.0}, "partly_crystallised": false, "strongest_bragg_peak_of_the_cations": 0.196, "mean_atom_of_the_channel_faces": {"bonds_to_insulator_anions": 2.125, "bonds_to_insulator_cations": 0.0, "bonds_along_the_face": 0.0, "share_with_under_four_bonds": 0.062}, "largest_force_left_ev_angstrom": 0.294, "quench_ps": 13.8, "structure_from_learned_potential": {"lattice_angstrom": [[11.361, 0.0, 0.0], [0.0, 11.361, 0.0], [0.0, 0.0, 32.661]], "sites_fractional": [["Ge", 0.0098, 0.0225, 0.4363], ["Ge", 0.2586, 0.1711, 0.4465], ["Ge", 0.0318, 0.5511, 0.4406], ["Ge", 0.2407, 0.7593, 0.4378], ["Ge", 0.5376, 0.0141, 0.4184], ["Ge", 0.7208, 0.2336, 0.4311], ["Ge", 0.5319, 0.5105, 0.4372], ["Ge", 0.7418, 0.7297, 0.4556], ["Ge", 0.1358, 0.3841, 0.4003], ["Ge", 0.3781, 0.1245, 0.386], ["Ge", 0.1236, 0.885, 0.3912], ["Ge", 0.3849, 0.6325, 0.397], ["Ge", 0.6228, 0.3763, 0.3875], ["Ge", 0.8728, 0.1292, 0.3916], ["Ge", 0.655, 0.8553, 0.391], ["Ge", 0.8723, 0.641, 0.3962], ["Ge", 0.0042, 0.2603, 0.3513], ["Ge", 0.25, 0.9995, 0.3464], ["Ge", 0.0004, 0.7527, 0.3493], ["Ge", 0.2546, 0.5044, 0.3516], ["Ge", 0.4979, 0.2556, 0.3456], ["Ge", 0.7565, 0.9994, 0.3475], ["Ge", 0.5044, 0.7546, 0.3495], ["Ge", 0.7573, 0.5051, 0.3494], ["Ge", 0.125, 0.125, 0.3044], ["Ge", 0.375, 0.375, 0.3044], ["Ge", 0.125, 0.625, 0.3044], ["Ge", 0.375, 0.875, 0.3044], ["Ge", 0.625, 0.125, 0.3044], ["Ge", 0.875, 0.375, 0.3044], ["Ge", 0.625, 0.625, 0.3044], ["Ge", 0.875, 0.875, 0.3044], ["Ge", 0.0, 0.0, 0.2609], ["Ge", 0.25, 0.25, 0.2609], ["Ge", 0.0, 0.5, 0.2609], ["Ge", 0.25, 0.75, 0.2609], ["Ge", 0.5, 0.0, 0.2609], ["Ge", 0.75, 0.25, 0.2609], ["Ge", 0.5, 0.5, 0.2609], ["Ge", 0.75, 0.75, 0.2609], ["Ge", 0.125, 0.375, 0.2174], ["Ge", 0.375, 0.125, 0.2174], ["Ge", 0.125, 0.875, 0.2174], ["Ge", 0.375, 0.625, 0.2174], ["Ge", 0.625, 0.375, 0.2174], ["Ge", 0.875, 0.125, 0.2174], ["Ge", 0.625, 0.875, 0.2174], ["Ge", 0.875, 0.625, 0.2174], ["Ge", 0.0, 0.25, 0.1739], ["Ge", 0.25, 0.0, 0.1739], ["Ge", 0.0, 0.75, 0.1739], ["Ge", 0.25, 0.5, 0.1739], ["Ge", 0.5, 0.25, 0.1739], ["Ge", 0.75, 0.0, 0.1739], ["Ge", 0.5, 0.75, 0.1739], ["Ge", 0.75, 0.5, 0.1739], ["Ge", 0.125, 0.125, 0.1304], ["Ge", 0.375, 0.375, 0.1304], ["Ge", 0.125, 0.625, 0.1304], ["Ge", 0.375, 0.875, 0.1304], ["Ge", 0.625, 0.125, 0.1304], ["Ge", 0.875, 0.375, 0.1304], ["Ge", 0.625, 0.625, 0.1304], ["Ge", 0.875, 0.875, 0.1304], ["Ge", 0.0083, 0.9996, 0.0857], ["Ge", 0.2538, 0.2453, 0.0839], ["Ge", 0.0031, 0.5007, 0.0847], ["Ge", 0.2557, 0.7407, 0.0869], ["Ge", 0.5054, 0.9985, 0.0858], ["Ge", 0.7553, 0.244, 0.0855], ["Ge", 0.5038, 0.4962, 0.0866], ["Ge", 0.7555, 0.7475, 0.0885], ["Ge", 0.1397, 0.3854, 0.0406], ["Ge", 0.3801, 0.1116, 0.0389], ["Ge", 0.1403, 0.8709, 0.0445], ["Ge", 0.3932, 0.6296, 0.042], ["Ge", 0.634, 0.3735, 0.0431], ["Ge", 0.8867, 0.1263, 0.0414], ["Ge", 0.6412, 0.876, 0.0454], ["Ge", 0.881, 0.6343, 0.0426], ["Ge", 0.0097, 0.2631, 0.9993], ["Ge", 0.2947, 0.945, 0.9963], ["Ge", 0.0054, 0.7684, 0.9991], ["Ge", 0.2982, 0.4801, 0.9957], ["Ge", 0.4943, 0.2594, 0.9999], ["Ge", 0.7927, 0.9694, 0.001], ["Ge", 0.5296, 0.7546, 0.9979], ["Ge", 0.7241, 0.5364, 0.0038], ["O", 0.5822, 0.5967, 0.9961], ["Si", 0.3538, 0.3873, 0.5], ["O", 0.7429, 0.6596, 0.696], ["O", 0.6938, 0.9895, 0.548], ["Si", 0.9184, 0.9633, 0.6609], ["Sc", 0.5258, 0.5206, 0.8554], ["O", 0.1202, 0.677, 0.4614], ["O", 0.1831, 0.3353, 0.7025], ["O", 0.2845, 0.5186, 0.9429], ["O", 0.5327, 0.8779, 0.5911], ["O", 0.2729, 0.7166, 0.713], ["Si", 0.1492, 0.095, 0.9334], ["O", 0.342, 0.7389, 0.6094], ["O", 0.3534, 0.2698, 0.6129], ["O", 0.9856, 0.5505, 0.8201], ["Si", 0.4831, 0.7501, 0.6095], ["O", 0.194, 0.2902, 0.7982], ["Sc", 0.6912, 0.3841, 0.777], ["Sc", 0.1812, 0.2877, 0.5918], ["Si", 0.4592, 0.1703, 0.7234], ["O", 0.8352, 0.3681, 0.5508], ["Sc", 0.682, 0.0116, 0.9038], ["O", 0.3879, 0.0103, 0.8755], ["O", 0.7304, 0.0323, 0.9569], ["Si", 0.9339, 0.5411, 0.7746], ["O", 0.1135, 0.1031, 0.7548], ["Sc", 0.2127, 0.67, 0.9187], ["O", 0.0914, 0.5386, 0.6916], ["O", 0.9503, 0.351, 0.9597], ["O", 0.7515, 0.3225, 0.9218], ["Si", 0.6375, 0.768, 0.9074], ["Sc", 0.038, 0.531, 0.6317], ["O", 0.7357, 0.2547, 0.6531], ["O", 0.6625, 0.5821, 0.457], ["O", 0.3839, 0.2448, 0.8558], ["O", 0.1051, 0.1494, 0.4436], ["Si", 0.8627, 0.8003, 0.8574], ["Sc", 0.9995, 0.9594, 0.7403], ["O", 0.5308, 0.2714, 0.6929], ["O", 0.9349, 0.6985, 0.8802], ["O", 0.3282, 0.7802, 0.8914], ["O", 0.5487, 0.8807, 0.8957], ["O", 0.7682, 0.3305, 0.4682], ["O", 0.5444, 0.4347, 0.8044], ["Sc", 0.35, 0.3732, 0.9047], ["O", 0.8303, 0.9191, 0.7512], ["O", 0.9847, 0.0642, 0.6886], ["O", 0.1621, 0.7169, 0.5581], ["O", 0.6368, 0.776, 0.9562], ["Sc", 0.1729, 0.1257, 0.6928], ["O", 0.7147, 0.2183, 0.7381], ["Si", 0.1262, 0.4452, 0.7276], ["O", 0.4385, 0.2361, 0.7664], ["O", 0.4776, 0.4395, 0.4817], ["O", 0.6095, 0.6529, 0.8828], ["O", 0.1856, 0.8963, 0.6139], ["O", 0.1241, 0.5711, 0.8829], ["O", 0.3813, 0.3504, 0.9767], ["Si", 0.6175, 0.2844, 0.9147], ["Sc", 0.7108, 0.7915, 0.6518], ["O", 0.8688, 0.4874, 0.6566], ["Si", 0.9509, 0.2811, 0.557], ["O", 0.2631, 0.8478, 0.486], ["Si", 0.964, 0.0539, 0.8618], ["Si", 0.5354, 0.5007, 0.6097], ["O", 0.2882, 0.3153, 0.4625], ["Sc", 0.8009, 0.3667, 0.6146], ["O", 0.2412, 0.1752, 0.9055], ["O", 0.266, 0.4891, 0.5141], ["O", 0.3722, 0.886, 0.7564], ["O", 0.1643, 0.4598, 0.5985], ["O", 0.1178, 0.6916, 0.6382], ["O", 0.9686, 0.9482, 0.4814], ["O", 0.228, 0.081, 0.8277], ["O", 0.6971, 0.4249, 0.7085], ["O", 0.9657, 0.5854, 0.5765], ["O", 0.148, 0.1249, 0.6198], ["Si", 0.4703, 0.8018, 0.7782], ["Sc", 0.6828, 0.0251, 0.7541], ["Si", 0.7295, 0.1721, 0.8409], ["O", 0.6817, 0.0691, 0.8124], ["Si", 0.4574, 0.2612, 0.5785], ["O", 0.798, 0.7289, 0.606], ["O", 0.2205, 0.9808, 0.9492], ["O", 0.6038, 0.824, 0.7621], ["O", 0.3, 0.0779, 0.4871], ["Sc", 0.8698, 0.9866, 0.5444], ["O", 0.8003, 0.7564, 0.8172], ["O", 0.9031, 0.8753, 0.9793], ["O", 0.3831, 0.2917, 0.5362], ["O", 0.0121, 0.1344, 0.8246], ["O", 0.4059, 0.8472, 0.9775], ["O", 0.4414, 0.9212, 0.4481], ["O", 0.2167, 0.5262, 0.7575], ["Si", 0.4181, 0.8705, 0.8719], ["Si", 0.1027, 0.0024, 0.5992], ["O", 0.7906, 0.5264, 0.9547], ["O", 0.2287, 0.9587, 0.6965], ["O", 0.003, 0.4297, 0.7529], ["O", 0.9116, 0.151, 0.5448], ["O", 0.9494, 0.6631, 0.748], ["O", 0.9697, 0.3057, 0.6069], ["O", 0.3591, 0.4745, 0.8575], ["O", 0.5186, 0.1294, 0.5756], ["Sc", 0.1153, 0.5214, 0.5411], ["O", 0.5279, 0.6269, 0.5855], ["Sc", 0.0741, 0.7127, 0.7045], ["O", 0.536, 0.0536, 0.7248], ["O", 0.6171, 0.1223, 0.4483], ["O", 0.128, 0.8368, 0.7515], ["Si", 0.202, 0.7567, 0.6049], ["O", 0.9729, 0.8473, 0.6854], ["O", 0.8293, 0.1038, 0.8714], ["O", 0.4587, 0.958, 0.5256], ["O", 0.0794, 0.3231, 0.5394], ["O", 0.534, 0.3927, 0.9015], ["O", 0.093, 0.986, 0.55], ["O", 0.9239, 0.8017, 0.5429], ["O", 0.9783, 0.5104, 0.4896], ["O", 0.3983, 0.4946, 0.7167], ["O", 0.0966, 0.714, 0.9609], ["O", 0.42, 0.6656, 0.7718], ["Sc", 0.3672, 0.3642, 0.6766], ["Si", 0.8629, 0.6845, 0.5649], ["Si", 0.3674, 0.9533, 0.4889], ["Si", 0.1378, 0.1613, 0.7995], ["O", 0.7779, 0.9516, 0.6615], ["O", 0.554, 0.3727, 0.5837], ["Si", 0.2572, 0.8595, 0.7297], ["O", 0.9447, 0.917, 0.8498], ["O", 0.3405, 0.175, 0.6961], ["O", 0.0415, 0.0613, 0.9031], ["Si", 0.991, 0.5701, 0.8685], ["Sc", 0.7746, 0.7467, 0.7589], ["O", 0.1091, 0.1715, 0.972], ["Si", 0.3323, 0.6002, 0.7387], ["Si", 0.3128, 0.1245, 0.8641], ["O", 0.6652, 0.503, 0.6344], ["O", 0.777, 0.621, 0.5321], ["Si", 0.8543, 0.4181, 0.9317], ["O", 0.5446, 0.7498, 0.6534], ["O", 0.4264, 0.4816, 0.6384], ["O", 0.7593, 0.8416, 0.8917], ["Si", 0.5562, 0.9921, 0.5609], ["O", 0.7614, 0.2962, 0.8233], ["O", 0.7917, 0.5267, 0.7759], ["O", 0.9131, 0.4666, 0.8904], ["Sc", 0.8023, 0.4722, 0.502], ["Si", 0.6757, 0.2817, 0.6959], ["O", 0.5553, 0.2122, 0.9517], ["Sc", 0.0863, 0.8368, 0.5189], ["O", 0.4585, 0.8308, 0.8265], ["Si", 0.7443, 0.5294, 0.6769], ["Sc", 0.3637, 0.3481, 0.8038], ["O", 0.9621, 0.978, 0.6127], ["O", 0.6284, 0.1792, 0.8793]]}, "structure_after_r2scan": {"lattice_angstrom": [[11.361, 0.0, 0.0], [0.0, 11.361, 0.0], [0.0, 0.0, 32.661]], "sites_fractional": [["Ge", 0.0182, 0.0126, 0.4287], ["Ge", 0.2624, 0.1596, 0.4456], ["Ge", 0.0158, 0.5521, 0.4393], ["Ge", 0.2307, 0.7497, 0.4383], ["Ge", 0.546, 0.9977, 0.4228], ["Ge", 0.7223, 0.2231, 0.43], ["Ge", 0.5199, 0.4985, 0.4385], ["Ge", 0.7114, 0.7097, 0.4751], ["Ge", 0.1199, 0.3888, 0.398], ["Ge", 0.3871, 0.1096, 0.3872], ["Ge", 0.1273, 0.8733, 0.3878], ["Ge", 0.3837, 0.6314, 0.3984], ["Ge", 0.6199, 0.3697, 0.3891], ["Ge", 0.8729, 0.1231, 0.39], ["Ge", 0.6642, 0.8464, 0.3892], ["Ge", 0.8496, 0.6573, 0.3966], ["Ge", 0.0019, 0.2575, 0.3502], ["Ge", 0.2516, 0.9968, 0.3456], ["Ge", 0.9946, 0.7465, 0.3482], ["Ge", 0.2514, 0.5028, 0.3518], ["Ge", 0.4961, 0.2506, 0.3461], ["Ge", 0.752, 0.9979, 0.346], ["Ge", 0.5043, 0.7545, 0.3493], ["Ge", 0.7531, 0.5042, 0.3501], ["Ge", 0.125, 0.125, 0.3044], ["Ge", 0.375, 0.375, 0.3044], ["Ge", 0.125, 0.625, 0.3044], ["Ge", 0.375, 0.875, 0.3044], ["Ge", 0.625, 0.125, 0.3044], ["Ge", 0.875, 0.375, 0.3044], ["Ge", 0.625, 0.625, 0.3044], ["Ge", 0.875, 0.875, 0.3044], ["Ge", 0.0, 0.0, 0.2609], ["Ge", 0.25, 0.25, 0.2609], ["Ge", 0.0, 0.5, 0.2609], ["Ge", 0.25, 0.75, 0.2609], ["Ge", 0.5, 0.0, 0.2609], ["Ge", 0.75, 0.25, 0.2609], ["Ge", 0.5, 0.5, 0.2609], ["Ge", 0.75, 0.75, 0.2609], ["Ge", 0.125, 0.375, 0.2174], ["Ge", 0.375, 0.125, 0.2174], ["Ge", 0.125, 0.875, 0.2174], ["Ge", 0.375, 0.625, 0.2174], ["Ge", 0.625, 0.375, 0.2174], ["Ge", 0.875, 0.125, 0.2174], ["Ge", 0.625, 0.875, 0.2174], ["Ge", 0.875, 0.625, 0.2174], ["Ge", 0.0, 0.25, 0.1739], ["Ge", 0.25, 0.0, 0.1739], ["Ge", 0.0, 0.75, 0.1739], ["Ge", 0.25, 0.5, 0.1739], ["Ge", 0.5, 0.25, 0.1739], ["Ge", 0.75, 0.0, 0.1739], ["Ge", 0.5, 0.75, 0.1739], ["Ge", 0.75, 0.5, 0.1739], ["Ge", 0.125, 0.125, 0.1304], ["Ge", 0.375, 0.375, 0.1304], ["Ge", 0.125, 0.625, 0.1304], ["Ge", 0.375, 0.875, 0.1304], ["Ge", 0.625, 0.125, 0.1304], ["Ge", 0.875, 0.375, 0.1304], ["Ge", 0.625, 0.625, 0.1304], ["Ge", 0.875, 0.875, 0.1304], ["Ge", 0.0057, 0.0007, 0.0867], ["Ge", 0.2515, 0.2457, 0.085], ["Ge", 0.0023, 0.5004, 0.0858], ["Ge", 0.2526, 0.7418, 0.087], ["Ge", 0.503, 0.9995, 0.0864], ["Ge", 0.7516, 0.2454, 0.0865], ["Ge", 0.5006, 0.4977, 0.0863], ["Ge", 0.7542, 0.7474, 0.0885], ["Ge", 0.1315, 0.3793, 0.0415], ["Ge", 0.3724, 0.1115, 0.04], ["Ge", 0.1314, 0.8698, 0.0454], ["Ge", 0.3825, 0.6258, 0.0408], ["Ge", 0.6286, 0.3711, 0.0431], ["Ge", 0.8784, 0.1226, 0.0427], ["Ge", 0.6333, 0.8732, 0.0458], ["Ge", 0.8783, 0.6289, 0.0429], ["Ge", 0.9966, 0.2598, 0.0018], ["Ge", 0.2803, 0.9494, 0.998], ["Ge", 0.9968, 0.7653, 0.0008], ["Ge", 0.2849, 0.4733, 0.9969], ["Ge", 0.4858, 0.2575, 0.0022], ["Ge", 0.7848, 0.966, 0.0029], ["Ge", 0.5167, 0.7545, 0.9998], ["Ge", 0.7204, 0.5325, 0.0047], ["O", 0.583, 0.6013, 0.0013], ["Si", 0.3375, 0.3762, 0.5002], ["O", 0.7099, 0.6565, 0.6947], ["O", 0.6555, 0.9766, 0.5581], ["Si", 0.8812, 0.9522, 0.6658], ["Sc", 0.5058, 0.5056, 0.8559], ["O", 0.1144, 0.6634, 0.4621], ["O", 0.1507, 0.3295, 0.7017], ["O", 0.2634, 0.506, 0.9437], ["O", 0.5034, 0.8644, 0.6017], ["O", 0.2435, 0.71, 0.7092], ["Si", 0.1276, 0.0897, 0.9335], ["O", 0.3016, 0.7308, 0.6125], ["O", 0.3098, 0.2644, 0.6109], ["O", 0.9601, 0.5359, 0.8199], ["Si", 0.4418, 0.7335, 0.6142], ["O", 0.1705, 0.2818, 0.7995], ["Sc", 0.6668, 0.3697, 0.7774], ["Sc", 0.135, 0.2865, 0.5929], ["Si", 0.4281, 0.1586, 0.7222], ["O", 0.8017, 0.3708, 0.5514], ["Sc", 0.6632, 0.9991, 0.9068], ["O", 0.3622, 0.9986, 0.8771], ["O", 0.7217, 0.0262, 0.9582], ["Si", 0.9039, 0.531, 0.775], ["O", 0.0894, 0.0944, 0.7553], ["Sc", 0.1948, 0.6592, 0.9191], ["O", 0.0496, 0.5284, 0.6881], ["O", 0.9235, 0.353, 0.9666], ["O", 0.7367, 0.3141, 0.9218], ["Si", 0.6148, 0.7579, 0.9058], ["Sc", 0.9949, 0.5259, 0.6286], ["O", 0.7029, 0.247, 0.6535], ["O", 0.6538, 0.559, 0.4624], ["O", 0.3671, 0.2317, 0.8559], ["O", 0.1102, 0.1388, 0.4392], ["Si", 0.8405, 0.7882, 0.8573], ["Sc", 0.9735, 0.9502, 0.7433], ["O", 0.4974, 0.2639, 0.6927], ["O", 0.9098, 0.6836, 0.8796], ["O", 0.313, 0.7677, 0.893], ["O", 0.5299, 0.8701, 0.8911], ["O", 0.7747, 0.3142, 0.4689], ["O", 0.5191, 0.4185, 0.8048], ["Sc", 0.3317, 0.3613, 0.9065], ["O", 0.8023, 0.9131, 0.753], ["O", 0.9459, 0.055, 0.6926], ["O", 0.132, 0.7133, 0.5569], ["O", 0.6093, 0.7748, 0.9542], ["Sc", 0.1385, 0.1184, 0.6927], ["O", 0.6815, 0.2113, 0.7381], ["Si", 0.0897, 0.4405, 0.7249], ["O", 0.4083, 0.2202, 0.7659], ["O", 0.4579, 0.4399, 0.484], ["O", 0.5874, 0.6409, 0.8822], ["O", 0.1502, 0.8925, 0.6111], ["O", 0.1067, 0.5675, 0.8807], ["O", 0.3733, 0.348, 0.9783], ["Si", 0.603, 0.2737, 0.916], ["Sc", 0.6635, 0.7855, 0.6489], ["O", 0.828, 0.4833, 0.6544], ["Si", 0.9116, 0.2759, 0.5588], ["O", 0.2519, 0.8411, 0.4859], ["Si", 0.9428, 0.0404, 0.8622], ["Si", 0.4942, 0.4901, 0.6118], ["O", 0.2807, 0.3056, 0.4615], ["Sc", 0.7565, 0.3622, 0.6143], ["O", 0.219, 0.1674, 0.9045], ["O", 0.2427, 0.4686, 0.5172], ["O", 0.3426, 0.8799, 0.7529], ["O", 0.1249, 0.46, 0.596], ["O", 0.0753, 0.6888, 0.6368], ["O", 0.9861, 0.9304, 0.4728], ["O", 0.2081, 0.0713, 0.827], ["O", 0.6642, 0.4186, 0.7088], ["O", 0.9303, 0.5885, 0.5735], ["O", 0.107, 0.1208, 0.6244], ["Si", 0.4379, 0.7955, 0.7761], ["Sc", 0.6514, 0.0152, 0.7534], ["Si", 0.7047, 0.1574, 0.8412], ["O", 0.6517, 0.0598, 0.8117], ["Si", 0.4218, 0.2495, 0.5802], ["O", 0.7579, 0.7301, 0.6017], ["O", 0.1993, 0.9791, 0.9515], ["O", 0.5733, 0.8171, 0.7617], ["O", 0.2981, 0.0683, 0.4876], ["Sc", 0.8284, 0.9827, 0.5592], ["O", 0.776, 0.7481, 0.8168], ["O", 0.8934, 0.8712, 0.9811], ["O", 0.3735, 0.2768, 0.5342], ["O", 0.991, 0.1214, 0.8251], ["O", 0.3947, 0.8571, 0.9805], ["O", 0.4561, 0.9119, 0.4572], ["O", 0.1738, 0.5319, 0.753], ["Si", 0.3954, 0.8605, 0.871], ["Si", 0.0649, 0.0012, 0.6018], ["O", 0.7698, 0.5231, 0.9531], ["O", 0.1899, 0.9497, 0.6948], ["O", 0.9704, 0.4204, 0.7518], ["O", 0.8558, 0.1482, 0.553], ["O", 0.9185, 0.6534, 0.7486], ["O", 0.9333, 0.3106, 0.6082], ["O", 0.3399, 0.4611, 0.859], ["O", 0.4795, 0.1158, 0.5828], ["Sc", 0.0956, 0.5313, 0.5388], ["O", 0.4866, 0.616, 0.587], ["Sc", 0.0424, 0.7014, 0.7042], ["O", 0.5072, 0.0434, 0.722], ["O", 0.6229, 0.1122, 0.4502], ["O", 0.1015, 0.8251, 0.7513], ["Si", 0.1634, 0.7513, 0.6044], ["O", 0.9396, 0.8375, 0.6885], ["O", 0.8062, 0.0864, 0.8704], ["O", 0.421, 0.9359, 0.5357], ["O", 0.0412, 0.3004, 0.5403], ["O", 0.5166, 0.3793, 0.9019], ["O", 0.0461, 0.9992, 0.5528], ["O", 0.8961, 0.8122, 0.5431], ["O", 0.9631, 0.5084, 0.4889], ["O", 0.362, 0.4806, 0.7189], ["O", 0.0832, 0.7081, 0.9615], ["O", 0.3864, 0.6601, 0.7693], ["Sc", 0.3302, 0.3532, 0.6777], ["Si", 0.8364, 0.6926, 0.5628], ["Si", 0.359, 0.9409, 0.4917], ["Si", 0.1159, 0.1522, 0.8], ["O", 0.7407, 0.9376, 0.6648], ["O", 0.5194, 0.3599, 0.5885], ["Si", 0.2264, 0.8508, 0.7271], ["O", 0.9269, 0.9027, 0.8502], ["O", 0.3076, 0.1649, 0.6957], ["O", 0.0193, 0.0512, 0.9037], ["Si", 0.9723, 0.5583, 0.8682], ["Sc", 0.7469, 0.7418, 0.7585], ["O", 0.0893, 0.1752, 0.9697], ["Si", 0.2983, 0.5945, 0.7365], ["Si", 0.2918, 0.114, 0.8639], ["O", 0.6238, 0.4966, 0.636], ["O", 0.7584, 0.6347, 0.5244], ["Si", 0.8369, 0.4116, 0.9333], ["O", 0.5034, 0.7213, 0.658], ["O", 0.3828, 0.4741, 0.6396], ["O", 0.7395, 0.8297, 0.8919], ["Si", 0.5175, 0.9787, 0.5696], ["O", 0.7372, 0.2821, 0.824], ["O", 0.7624, 0.5153, 0.7773], ["O", 0.9048, 0.4523, 0.8926], ["Sc", 0.7903, 0.4584, 0.4983], ["Si", 0.6419, 0.2755, 0.6961], ["O", 0.5441, 0.2049, 0.9542], ["Sc", 0.0639, 0.8539, 0.5185], ["O", 0.422, 0.8248, 0.8241], ["Si", 0.707, 0.5248, 0.6772], ["Sc", 0.3438, 0.3338, 0.8047], ["O", 0.926, 0.9694, 0.6174], ["O", 0.6103, 0.1658, 0.8814]]}, "definitions": "The barrier for holes is the channel's valence edge less the insulator's, and that for electrons is the insulator's conduction edge less the channel's. By our own rule, the glass's valence edge passes over one filled level for every 20 anions, which in oxides usually puts it 0.2 to 0.7 eV under the highest, and with nitrogen can put it further. Its conduction edge passes over up to as many empty levels that are spread over fewer than ten atoms.", "run_times": ["r²SCAN and HSE06 on the channel's crystal in our DFT code (8 atoms): 44 s on 16 vCPUs (Intel Xeon).", "melt, quench and vibrations of the glass with PET-MAD, 6 runs (112 atoms): 978 to 3,005 s each on 4 vCPUs (AMD EPYC, Intel Xeon).", "r²SCAN relaxation of the glass in our DFT code, 6 runs (112 atoms): 117 to 459 s each on 16 vCPUs (AMD EPYC).", "levels of the glass in our DFT code, once with HSE06 and twice with dielectric-dependent PBE0, 6 runs (112 atoms): 226 to 379 s each on 16 vCPUs (AMD EPYC, Intel Xeon).", "melt and quench of the insulator on the channel with PET-MAD, 10 runs (244 atoms): 617 to 1,587 s each on 16 vCPUs (AMD EPYC, Intel Xeon).", "r²SCAN relaxation of the stack in our DFT code, 10 runs (244 atoms): 232 to 1,167 s each on 16 vCPUs (AMD EPYC, Intel Xeon)."]}